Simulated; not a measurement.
{"material": "amorphous Ge₂₈As₂₇Se₂₅Te₂₀", "family": "selector and phase-change alloys", "design": {"base": "Se", "second": "As", "second_percent": 27, "third": "Te", "third_percent": 20, "fourth": "Ge", "fourth_percent": 28}, "nominal_atomic_percent": {"As": 27.0, "Ge": 28.0, "Se": 25.0, "Te": 20.0}, "method": "One cell of this glass, which learned potentials quenched from the melt and DFT then relaxed. One cell's values scatter about the glass's. The melts were cooled under a load, which was chosen to bring six trial glasses near their measured densities. So fast a quench leaves more disorder than a real glass has, and the composition may really crystallise or unmix. VASP then calculated the cells in r²SCAN+rVV10 at one k-point, without spin. A cell counts as relaxed if no force is over 0.15 eV/Å. A learned potential proposes how the ions follow a strain or a field, and directions in which it slides are pinned. That can leave one cell's modulus a fifth too high. The moduli are Voigt's averages, an upper bound. Neighbours are counted within 0.4 Å of the sum of their covalent radii but not across four-membered rings, and their means are over the atoms. The mean bond length averages each kind of bond's median. The formation energy is from the elements' crystals and molecules, whose runs had their own cutoff and k-meshes, with no correction. The electrons' responses are plain r²SCAN's. The spectrum is of independent electrons on a finer mesh, with the empty bands raised by HSE06's shift. Tauc's line is fitted where α is 100,000 to 400,000 per cm. The index is at 1550 nm, from that spectrum alone. The index leaves out the defects' absorption, below the Tauc gap or under 0.25 eV in r²SCAN. A nearly gapless cell's index can be a fifth from the others'.", "check_against_measurements": {"summary": "Against measurements on chalcogenide films and glasses, this method's mean error, and its root-mean-square error in a change, were: density 3% low and 4% (32 cases, and 1 with no value); Young's modulus 14% low and 20% (32 cases); index 7% high and 11% (18 cases); dielectric constant κ 4% high and 24% (8 cases, and 2 with no value); Tauc gap 22% low and 29% (27 cases). Over amorphous materials of all sorts, they were 1% high and 2% for 50 bond lengths, and 1% high and 13% for 53 coordination numbers. Between like materials the Tauc gap did no better than predicting no change. There were too few cases to judge dielectric constant κ. No formation energy or thermal conductivity was compared.", "properties": {"density": {"bar": "met", "least_change_taken_as_resolved": "10%"}, "Young's modulus": {"bar": "missed, with an error in a change of 20%, against a bar of 13% and 44% for predicting no change", "least_change_taken_as_resolved": "22%"}, "refractive index": {"bar": "missed, with an error in a change of 11%, against a bar of 3.5% and 22% for predicting no change", "least_change_taken_as_resolved": "13%"}, "mean bond length": {"bar": "missed, with an error in a change of 2.7% among films, against a bar of 2% and 22% for predicting no change", "least_change_taken_as_resolved": "4%"}, "mean coordination number": {"bar": "missed, with an error in a change of 13% (15% among films), against a bar of 10% and 69% for predicting no change", "least_change_taken_as_resolved": "17%"}}, "failed": {"Tauc gap, between like materials": "an error in a change of 29%, against a bar of 9% and 24% for predicting no change"}}, "atoms_in_the_cell": {"As": 26, "Ge": 27, "Se": 24, "Te": 19}, "density_g_per_cm3": 4.915, "youngs_modulus_gpa": 25.302, "mean_coordination": 2.771, "mean_bond_length_angstrom": 2.507, "formation_energy_ev_per_atom": -0.023, "static_dielectric_constant": 15.362, "refractive_index": 3.542, "tauc_gap_ev": 0.976, "bulk_modulus_gpa": 20.07, "shear_modulus_gpa": 9.808, "electronic_dielectric_constant": 10.791, "hse06_gap_between_levels_at_gamma_ev": 0.944, "failures": [], "structure_from_the_learned_potential": {"cubic_cell_side_angstrom": 14.039, "positions_angstrom": {"As": [[3.99, 3.598, 10.87], [5.105, 10.131, 13.691], [13.517, 3.997, 6.826], [9.882, 5.049, 1.179], [5.374, 12.452, 4.765], [9.529, 1.478, 4.367], [6.459, 11.221, 2.913], [8.438, 10.918, 13.451], [5.407, 1.598, 10.576], [7.533, 12.439, 11.74], [12.568, 9.426, 7.25], [8.132, 6.774, 12.671], [12.904, 8.006, 9.208], [12.307, 2.296, 8.165], [5.401, 12.497, 12.961], [3.626, 7.886, 4.346], [13.405, 2.576, 4.716], [12.899, 2.866, 10.568], [12.429, 0.76, 11.713], [9.131, 3.005, 6.28], [2.82, 3.777, 8.702], [10.673, 5.405, 3.509], [0.877, 9.015, 6.65], [3.546, 10.966, 5.517], [5.442, 8.988, 11.511], [5.631, 6.757, 12.641]], "Ge": [[2.039, 1.409, 8.928], [8.668, 12.137, 3.896], [11.856, 7.658, 5.452], [3.455, 13.556, 3.641], [11.845, 6.278, 0.284], [10.129, 1.432, 11.311], [10.987, 10.853, 10.486], [1.214, 6.831, 1.128], [6.1, 5.357, 7.222], [3.633, 12.024, 7.747], [7.906, 9.067, 11.863], [6.375, 12.979, 1.191], [1.378, 12.15, 3.105], [7.227, 2.366, 9.136], [13.839, 3.275, 1.26], [2.592, 10.161, 13.841], [11.283, 3.029, 3.615], [5.521, 5.529, 10.499], [3.001, 12.374, 11.032], [13.087, 9.199, 13.145], [7.299, 12.689, 6.963], [8.277, 0.574, 12.725], [5.363, 5.333, 2.985], [3.085, 2.371, 2.02], [8.592, 4.834, 4.712], [13.359, 13.131, 9.986], [12.265, 12.341, 3.699]], "Se": [[7.167, 3.826, 3.027], [1.634, 8.09, 12.984], [11.684, 2.306, 1.34], [4.906, 7.029, 8.774], [13.245, 9.99, 10.608], [2.143, 10.054, 2.167], [2.004, 0.651, 11.145], [0.09, 11.483, 5.013], [1.371, 1.699, 0.499], [11.173, 12.527, 8.881], [11.603, 7.364, 12.261], [4.194, 0.172, 1.452], [13.652, 13.324, 2.007], [4.672, 9.005, 6.218], [13.911, 5.021, 13.68], [1.396, 11.94, 12.901], [10.745, 3.772, 11.222], [1.744, 11.425, 8.977], [13.998, 0.592, 7.918], [0.43, 4.282, 3.305], [3.687, 0.435, 7.478], [7.711, 6.687, 5.846], [6.472, 2.153, 12.657], [9.059, 0.836, 9.227]], "Te": [[0.45, 7.07, 5.029], [6.641, 2.219, 6.58], [5.635, 7.863, 2.583], [1.592, 7.842, 9.081], [2.986, 1.869, 4.581], [9.188, 9.224, 9.609], [8.543, 0.375, 1.247], [8.381, 10.513, 5.991], [3.925, 5.362, 5.178], [0.94, 5.204, 9.858], [8.685, 7.399, 1.111], [7.915, 4.846, 9.626], [12.897, 7.995, 1.882], [5.846, 11.411, 8.848], [11.248, 13.936, 5.563], [10.919, 11.497, 13.038], [4.052, 4.452, 0.908], [10.559, 10.704, 2.669], [11.446, 5.553, 7.18]]}}, "structure_relaxed_by_dft": {"cubic_cell_side_angstrom": 14.061, "positions_angstrom": {"As": [[3.978, 3.617, 10.865], [5.122, 10.237, 13.694], [13.497, 3.908, 6.779], [9.908, 5.079, 1.192], [5.429, 12.604, 4.784], [9.532, 1.404, 4.318], [6.383, 11.296, 2.922], [8.451, 10.985, 13.45], [5.413, 1.626, 10.589], [7.519, 12.5, 11.735], [12.621, 9.473, 7.218], [8.102, 6.79, 12.77], [13.026, 8.072, 9.2], [12.331, 2.239, 8.213], [5.371, 12.61, 12.963], [3.589, 7.972, 4.434], [13.377, 2.427, 4.695], [12.962, 2.952, 10.555], [12.505, 0.821, 11.69], [9.125, 2.929, 6.254], [2.876, 3.745, 8.644], [10.662, 5.393, 3.548], [0.881, 9.063, 6.519], [3.669, 11.034, 5.58], [5.447, 9.056, 11.493], [5.597, 6.845, 12.694]], "Ge": [[2.073, 1.368, 8.903], [8.598, 12.121, 4.002], [11.824, 7.602, 5.572], [3.439, 13.556, 3.647], [11.888, 6.328, 0.335], [10.171, 1.446, 11.29], [11.084, 10.867, 10.489], [1.201, 6.958, 1.331], [5.991, 5.283, 7.305], [3.767, 12.058, 7.812], [7.944, 9.086, 11.887], [6.382, 13.074, 1.204], [1.403, 12.087, 3.127], [7.217, 2.374, 9.103], [13.854, 3.292, 1.25], [2.624, 10.174, 13.867], [11.273, 2.994, 3.59], [5.518, 5.578, 10.546], [3.028, 12.426, 11.107], [13.106, 9.261, 13.275], [7.533, 12.622, 6.98], [8.316, 0.608, 12.736], [5.304, 5.317, 2.977], [3.059, 2.338, 1.916], [8.557, 4.761, 4.709], [13.44, 13.158, 10.039], [12.262, 12.331, 3.662]], "Se": [[7.093, 3.783, 3.035], [1.677, 8.087, 13.086], [11.687, 2.347, 1.281], [4.935, 7.133, 8.856], [13.354, 9.991, 10.687], [2.197, 10.0, 2.18], [1.985, 0.667, 11.147], [0.046, 11.434, 5.016], [1.332, 1.733, 0.382], [11.261, 12.554, 8.896], [11.645, 7.444, 12.344], [4.089, 0.096, 1.401], [13.703, 13.222, 1.969], [4.825, 9.075, 6.233], [13.984, 5.132, 13.793], [1.415, 11.97, 12.952], [10.77, 3.797, 11.172], [1.852, 11.433, 8.988], [14.042, 0.524, 7.929], [0.396, 4.211, 3.33], [3.798, 0.426, 7.501], [7.657, 6.559, 5.927], [6.526, 2.217, 12.652], [9.015, 0.813, 9.219]], "Te": [[0.383, 6.969, 5.087], [6.614, 2.229, 6.535], [5.521, 7.86, 2.583], [1.658, 7.903, 8.998], [2.894, 1.898, 4.497], [9.298, 9.201, 9.655], [8.537, 0.484, 1.27], [8.355, 10.37, 5.99], [3.822, 5.419, 5.16], [0.94, 5.226, 9.654], [8.65, 7.397, 1.189], [7.888, 4.843, 9.639], [12.843, 8.04, 1.987], [5.973, 11.496, 8.957], [11.29, 13.932, 5.534], [10.94, 11.565, 13.031], [4.022, 4.461, 0.854], [10.492, 10.76, 2.667], [11.369, 5.384, 7.151]]}}, "run_times": ["melt and quench on a learned NEP in LAMMPS, and an anneal on PET-MAD-S 1.6, 6 runs (96 to 104 atoms): 1,155 to 1,262 s each on 4 vCPUs (AMD EPYC).", "r²SCAN+rVV10 relaxation in VASP, 6 runs (96 to 104 atoms): 306 to 1,061 s each on 16 vCPUs (AMD EPYC, Intel Xeon).", "r²SCAN response to a field in VASP, 4 runs (96 to 104 atoms): 1,879 to 3,099 s each on 16 vCPUs (AMD EPYC).", "r²SCAN+rVV10 force constants in VASP, 4 runs (96 to 104 atoms): 573 to 653 s each on 16 vCPUs (AMD EPYC).", "r²SCAN+rVV10 elastic constants in VASP, 6 runs (96 to 104 atoms): 694 to 1,499 s each on 16 vCPUs (AMD EPYC, Intel Xeon).", "HSE06 levels in VASP, 4 runs (96 to 104 atoms): 211 to 289 s each on 16 vCPUs (AMD EPYC).", "r²SCAN optical spectrum in VASP, 4 runs (96 to 104 atoms): 379 to 725 s each on 16 vCPUs (AMD EPYC, Intel Xeon)."]}